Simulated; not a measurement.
{"formula": "Au6SnSb", "space_group": "I4/mmm", "property": "Mössbauer parameters", "of": {"nucleus": "197Au"}, "method": {"name": "r²SCAN", "program": "dft", "known_error": "Those of linear gold(I) were 11 to 38% too small, and those of square-planar gold(III) up to 1.9 mm/s off, most of all where the measured one is near zero."}, "notes": ["Spin–orbit coupling is left out, which can move the gradients at and beside Au, Sn and Sb. In our tests it moved some heavy elements' by next to nothing, and Bi's in Bi₂Se₃ by over half."], "caution": "Some of these results are doubtful; see the notes after them.", "structure": {"cell": {"a": 5.256, "c": 11.302}, "sites": [["Au", "4e", 0, 0, 0.2476], ["Au", "8g", 0, 0.5, 0.1276], ["Sn", "2a", 0, 0, 0], ["Sb", "2b", 0, 0, 0.5]], "relaxed_in": "r²SCAN", "starting_structure": "a calculated one from the Alexandria database"}, "values": {"sites": {"Au1": {"isomer_shift_mm_per_s": null, "quadrupole_splitting_mm_per_s": 0.13, "Vzz_1e21_V_per_m2": 1.19, "asymmetry": 0.05, "Vzz_axis": "along c (along its bonds to Sb and Sn)"}, "Au2": {"isomer_shift_mm_per_s": null, "quadrupole_splitting_mm_per_s": -2.02, "Vzz_1e21_V_per_m2": -19.1, "asymmetry": 0.03, "Vzz_axis": "along c (towards a neighbouring Au)"}}}, "ground_state": {"method": "r²SCAN", "program": "dft", "energy_above_hull_meV_per_atom": 75, "magnetic_order": "none"}, "notes_on_the_results": {"notes": ["The parameters are for atoms at rest. Velocities are for the γ ray of 77.3 keV. The splitting has the sign of eQVzz, for the ground level's tabulated quadrupole moment Q of +547 mb (Stone, IAEA, INDC(NDS)-0833, 2021). A site's number counts its element's sites in the structure's order.", "At Au1 the isomer shift comes out as −0.34 mm/s.", "At Au1, a coarser mesh of k-points changes the quadrupole splitting by 0.02 mm/s.", "At Au2 the isomer shift comes out as +1.04 mm/s.", "By Löwdin's projections in the DFT code, Au1's d orbitals hold 9.74 electrons, and dxy + dx²−y² − (dxz + dyz)/2 − dz² is +0.06, with z along the axis of Vzz; Au2's d orbitals hold 9.71 electrons, and dxy + dx²−y² − (dxz + dyz)/2 − dz² is +0.01, with z along the axis of Vzz. These counts move charge from anions to cations, so they compare only between sites with like neighbours, and to about 0.03 electron. A positive imbalance makes Vzz more positive, but uneven p orbitals, which aren't counted, often outweigh it.", "The isomer shift is against a source in Pt, from the density at the nucleus by a straight line that is fitted to the measured shifts of 12 sites. It misses those by nearly a fifth of their range, so the shift isn't given as a value.", "The remaining notes are on the crystal's structure and ground state.", "The crystal's relaxation began in space group Fmmm with 8 atoms in the primitive cell, and ended within 0.03 Å of the higher symmetry of space group I4/mmm."]}, "run_times": {"this_property": ["r²SCAN single point with electric field gradients (8 atoms, 2,592 k-points): 1.8 min on 4 vCPUs (Intel Xeon).", "r²SCAN single point with electric field gradients on a coarser k-mesh as a check (8 atoms, 1,152 k-points): 4.2 min on 4 vCPUs (Intel Xeon).", "r²SCAN single point (8 atoms, 600 k-points): 40 s on 4 vCPUs (AMD EPYC).", "Together these used 27 vCPU-minutes."]}}